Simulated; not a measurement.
{"formula": "K4Na2SbAs", "space_group": "P-6m2", "property": "relaxed structure and formation energy", "method": {"name": "r²SCAN+rVV10", "program": "dft"}, "notes": ["A learned potential took the relaxation's first steps, and DFT finished it. No distortion of lower symmetry was looked for, except any that an order of spins or orbitals brings, so the crystal may be unstable against one.", "The values with spin–orbit coupling rest on a further run, with no atom moved. All the others leave it out.", "The hull is built from a list of measured and predicted phases of these elements, in the same method. Most of those were relaxed by a learned potential and then loosely by DFT, which in a few left the potential's cell as it was.", "A label such as K1 counts that element's sites, in the structure's order.", "Our list of phases has no other structure of this formula, so none was compared.", "Without spin–orbit coupling, a narrow gap in r²SCAN+rVV10 of a compound of Sb, Te, Hg or Tl can be too wide as well as too narrow.", "With spin–orbit coupling a gap in r²SCAN+rVV10 is usually too narrow, so it needn't be nearer the real one than the gap without."], "caution": "Some of these results are doubtful; see the notes after them.", "values": {"formation_energy_eV_per_atom": -0.542, "energy_above_hull_meV_per_atom": 7, "cohesive_energy_eV_per_atom": 2.02, "band_gap_eV": 0.66, "gap_is_direct": true, "least_direct_gap_eV": 0.66, "density_g_per_cm3": 2.42, "volume_Å3_per_atom": 34.26, "magnetic_order": "none", "formation_energy_with_spin_orbit_eV_per_atom": -0.542, "band_gap_with_spin_orbit_eV": 0.52, "least_direct_gap_with_spin_orbit_eV": 0.52, "dimensions_of_bonding": 3, "is_polar": false, "nearest_neighbours_Å": {"Na–As": 3.15, "Na–Sb": 3.15, "K–K": 3.38, "K–As": 3.5}, "neighbours": {"K1": "4 K (1 at 3.38 and 3 at 3.63 Å), 3 Na at 3.57 Å, 3 As at 3.57 Å and 1 Sb at 3.64 Å", "K2": "1 As at 3.50 Å, 4 K (3 at 3.63 and 1 at 3.66 Å), 3 Na at 3.64 Å and 3 Sb at 3.64 Å", "Na1": "3 Sb at 3.15 Å and 6 K at 3.64 Å", "Na2": "3 As at 3.15 Å and 6 K at 3.57 Å", "Sb": "3 Na at 3.15 Å and 8 K at 3.64 Å", "As": "3 Na at 3.15 Å and 8 K (2 at 3.50 and 6 at 3.57 Å)"}, "lowest_mixture_of_other_formulas": [{"formula": "K2NaAs", "space_group": "P6_3/mmc", "share_of_atoms": 0.5, "formation_energy_eV_per_atom": -0.517, "structure_is_from": "the Materials Project"}, {"formula": "K2NaSb", "space_group": "P6_3/mmc", "share_of_atoms": 0.5, "formation_energy_eV_per_atom": -0.581, "structure_is_by_analogy": true}], "energy_above_that_mixture_meV_per_atom": 7}, "structure": {"cell": {"a": 5.449, "c": 10.658}, "sites": [["K", "2g", 0, 0, 0.3415], ["K", "2h", "1/3", "2/3", 0.1716], ["Na", "1e", "2/3", "1/3", 0], ["Na", "1f", "2/3", "1/3", 0.5], ["Sb", "1a", 0, 0, 0], ["As", "1d", "1/3", "2/3", 0.5]], "relaxed_in": "r²SCAN+rVV10", "before_relaxation": {"source": "a calculated one from the Open Quantum Materials Database", "space_group": "P-6m2", "cell": {"a": 5.481, "c": 10.816}, "sites": [["K", "2g", 0, 0, 0.3418], ["K", "2h", "1/3", "2/3", 0.1724], ["Na", "1e", "2/3", "1/3", 0], ["Na", "1f", "2/3", "1/3", 0.5], ["Sb", "1a", 0, 0, 0], ["As", "1d", "1/3", "2/3", 0.5]]}}, "notes_on_the_results": {"notes": ["With a gap as narrow as this crystal's, r²SCAN+rVV10 can put the wrong valley lowest, as it does in Ge.", "Through its 3 As, Na2 shares corners with 6 Na (Na–As–Na 120°). That count leaves out K and Sb.", "The formation energy is relative to bcc K, bcc Na, rhombohedral Sb and grey As.", "No moments survive from a start with parallel spins.", "The band gap is direct, at Γ."], "on_the_method": {"known_error": "On compounds with a large volume per atom in our tests, it missed measured formation enthalpies by 0.06 eV per atom and volumes by 1.7% on average. Its competing phases and elements may have used any of our builds. Put on one zero, their energies agreed within 0.13 meV per atom in nine of ten, but about one magnetic run in fifty ended in another state."}}, "run_times": {"relaxation_and_ground_state": ["The learned potential PET-MAD, first guess at the structure, which DFT may not use (8 atoms): 13 s on 4 vCPUs (Intel Xeon).", "r²SCAN+rVV10 single point, 3 runs (8 atoms): from 8 s (75 k-points) to 20 s (75 k-points, spin-polarised) on 4 vCPUs (Intel Xeon), summing to 43 s.", "r²SCAN+rVV10 relaxation (8 atoms, 81 k-points, 5 steps): 21 s on 4 vCPUs (Intel Xeon).", "r²SCAN+rVV10 single point with band energies, 2 runs (8 atoms, 108 k-points): 11 s (bands at 3 k-points) and 27 s (bands at 60 k-points) on 4 vCPUs (Intel Xeon).", "r²SCAN+rVV10+SOC single point with band energies, 2 runs (8 atoms, 75 k-points): 11 s (bands at 9 k-points) and 11 s (with a search for the band edges over many further k-points) on 16 vCPUs.", "Together these used 14 vCPU-minutes."]}}